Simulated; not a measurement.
{"formula": "Ba5MgGa2", "space_group": "I4/mcm", "property": "magnetic ground state among collinear orders", "method": {"name": "r²SCAN", "program": "dft", "known_error": "On metals with no moment on V to Ni or in an f shell in our tests, it told rightly whether a magnet has a net moment or is an antiferromagnet in 4 of 7, gave moments to 7 of 18 that have no magnetic order, and made weak magnets' moments several times too large. Its competing phases and elements may have used any of our builds. Put on one zero, their energies agreed within 0.13 meV per atom in nine of ten, but about one magnetic run in fifty ended in another state."}, "notes": ["The moments are spins alone, and a site's is that within a sphere whose radius is about 0.4 of its atom's shortest bond.", "A label such as Ba1 counts that element's sites, in the structure's order.", "The polarisation is averaged over about 0.1 eV."], "caution": "Some of these results are doubtful; see the notes after them.", "values": {"magnetic_order": "ferromagnetic", "kind_of_order_is_decided_in_this_method": false, "net_moment_μB_per_formula_unit": 0.84, "magnetisation_T": 0.027, "site_moments_μB": {"Ba1": 0.05, "Ba2": 0.04, "Mg": [0.02, -0.17], "Ga": 0.05}, "spin_polarisation_at_fermi_level_percent": 6, "list_of_orders": [{"order": "weak moments", "energy_meV_per_magnetic_atom": -115}, {"order": "spins opposed in all of the Mg–Mg pairs at 6.35 Å and all at 8.76 Å (0.2 μB on Mg)", "energy_meV_per_magnetic_atom": -95}, {"order": "spins opposed in half of the Mg–Mg pairs at 6.35 Å and all at 8.76 Å", "energy_meV_per_magnetic_atom": -31}, {"order": "spins opposed in half of the Mg–Mg pairs at 6.35 Å and none at 8.76 Å (0.2 μB on Mg)", "energy_meV_per_magnetic_atom": -13.9}, {"order": "parallel spins (0.2 μB on Mg)", "energy_meV_per_magnetic_atom": 0}]}, "structure": {"cell": {"a": 8.886, "c": 18.028}, "sites": [["Ba", "4c", 0, 0, 0], ["Ba", "16l", 0.1766, 0.6766, 0.1351], ["Mg", "4a", 0, 0, 0.25], ["Ga", "8h", 0.3991, 0.8991, 0]], "relaxed_in": "r²SCAN", "starting_structure": "a calculated one from the Alexandria database"}, "ground_state": {"method": "r²SCAN", "program": "dft", "energy_above_hull_meV_per_atom": 20}, "notes_on_the_results": {"notes": ["By their coarse meshes of k-points, the list's energies can be several meV off.", "The magnetic order is undecided, since the runs disagree on how the lowest states rank. The values are for one of them. DFT often gives a metal weak moments that the real one lacks, so this one's may not be real.", "This is the lowest state found from eight collinear starts. The list's distances and energies, per magnetic atom, are from rougher runs with fewer k-points, on the structure relaxed from parallel spins. With the two compared states relaxed and with the full k-points, the lowest of them no longer lies lower. Most of the moment lies outside the spheres of the atoms that count as magnetic, so these energies aren't couplings between those atoms' spins. The list leaves out further states, from +74 up. The atoms that count as magnetic here are half of the Mg.", "In its magnetic order, a distortion strains the crystal by up to 0.3% and shifts atoms by up to 0.03 Å, which is averaged out in the structure that is given.", "The list's differences are far larger than the final runs', so its states probably have other fillings of the orbitals, and those differences aren't couplings of the spins."]}}